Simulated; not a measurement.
{"formula": "LuB2C", "space_group": "Pbam", "property": "Bader charges", "method": {"name": "r²SCAN, with Bader's analysis of the density", "program": "our DFT code", "known_error": "In our tests on over 100 crystals, our DFT code's and VASP's mean charges of an element differed by 0.01 e in the median, and by about 0.3 e at most, in perchlorates, where our DFT code's match a calculation with all the electrons."}, "notes": ["Sites are numbered by element in the order of the structure's list, and are given only where an element's atoms differ by 0.05 e or more.", "A Bader charge is not an oxidation state: in a salt it's usually smaller, and in an alloy it also counts how the atoms share the space.", "Our own script averages the atoms' charges, and gives any maximum of the density on a bond between two like atoms of a non-metal or metalloid to those atoms.", "Electrons between the atoms, as in an electride, count as an atom's unless the density has a maximum there."], "values": {"mean_charges_e": {"Lu": 1.75, "B": 0.39, "C": -2.52}, "charges_of_unlike_sites_e": {"B1": 0.12, "B2": 0.65}, "mean_basin_volumes_Å3": {"Lu": 12.5, "B": 7.2, "C": 13.4}}, "structure": {"cell": {"a": 6.664, "b": 6.769, "c": 3.576}, "sites": [["Lu", "4g", 0.1889, 0.193, 0], ["B", "4h", 0.0963, 0.9071, 0.5], ["B", "4h", 0.1531, 0.4674, 0.5], ["C", "4h", 0.041, 0.6782, 0.5]], "relaxed_in": "r²SCAN", "starting_structure": "a calculated one from the Materials Project"}, "ground_state": {"method": "r²SCAN", "program": "our DFT code", "energy_above_hull_meV_per_atom": 0, "magnetic_order": "none"}, "run_times": {"this_property": ["Our DFT code, r²SCAN single point with Bader charges (16 atoms, 576 k-points): 20 s on 16 vCPUs (AMD EPYC)."]}}